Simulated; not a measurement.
{"formula": "HfMn2Ga4", "space_group": "I4/mmm", "property": "relaxed structure and formation energy", "method": {"name": "r²SCAN", "program": "dft", "known_error": "On magnetic metals in our tests, it missed measured formation enthalpies by 0.08 eV per atom and volumes by 2% on average. Its competing phases and elements may have used any of our builds. Put on one zero, their energies agreed within 0.13 meV per atom in nine of ten, but about one magnetic run in fifty ended in another state."}, "notes": ["A learned potential took the relaxation's first steps, and DFT finished it. No distortion of lower symmetry was looked for, except any that an order of spins or orbitals brings, so the crystal may be unstable against one.", "The values with spin–orbit coupling rest on a further run, with no atom moved and the spins started along c. All the others leave it out.", "The hull is built from a list of measured and predicted phases of these elements, in the same method. Most of those were relaxed by a learned potential and then loosely by DFT, which in a few left the potential's cell as it was.", "In our tests the cohesive energies of 22 transition metals missed by 0.4 eV per atom on average, and a compound carries its elements' errors in proportion.", "The states at the Fermi level are averaged over about 0.1 eV.", "The formation energy is relative to hcp Hf, antiferromagnetic δ-Mn (lower in r²SCAN than its usual form) and α-Ga.", "Our list of phases has no other structure of this formula, so none was compared.", "r²SCAN can give a metal moments that are too large, or that the real one lacks, and can choose the wrong order."], "caution": "Some of these results are doubtful; see the notes after them.", "structure": {"cell": {"a": 6.427, "c": 5.191}, "sites": [["Hf", "2a", 0, 0, 0], ["Mn", "4d", 0, 0.5, 0.25], ["Ga", "8h", 0.3039, 0.3039, 0]], "relaxed_in": "r²SCAN", "before_relaxation": {"source": "a calculated one from the Alexandria database", "space_group": "I4/mmm", "cell": {"a": 6.407, "c": 5.156}, "sites": [["Hf", "2a", 0, 0, 0], ["Mn", "4d", 0, 0.5, 0.25], ["Ga", "8h", 0.3005, 0.3005, 0]]}}, "values": {"formation_energy_eV_per_atom": -0.294, "energy_above_hull_meV_per_atom": 55, "cohesive_energy_eV_per_atom": 3.75, "band_gap_eV": 0.0, "states_at_fermi_level_per_eV_per_atom": 0.37, "unenhanced_sommerfeld_coefficient_mJ_per_K2_per_mol_of_atoms": 0.86, "density_g_per_cm3": 8.79, "volume_Å3_per_atom": 15.32, "magnetic_order": "antiferromagnetic", "kind_of_order_is_decided_in_this_method": true, "net_moment_μB_per_formula_unit": 0.0, "formation_energy_with_spin_orbit_eV_per_atom": -0.294, "band_gap_with_spin_orbit_eV": 0.0, "states_at_fermi_level_with_spin_orbit_per_eV_per_atom": 0.37, "dimensions_of_bonding": 3, "is_polar": false, "nearest_neighbours_Å": {"Ga–Ga": 2.52, "Mn–Mn": 2.6, "Hf–Ga": 2.76}, "neighbours": {"Hf": "12 Ga (4 at 2.76 and 8 at 3.15 Å)", "Mn": "2 Mn at 2.60 Å and 8 Ga at 2.66 Å", "Ga": "4 Ga (2 at 2.52 and 2 at 2.77 Å), 4 Mn at 2.66 Å and 3 Hf (1 at 2.76 and 2 at 3.15 Å)"}, "shortest_distances_of_other_pairs_Å": {"Hf–Mn": 3.47}, "lowest_mixture_of_other_formulas": [{"formula": "MnGa", "space_group": "P4/mmm", "share_of_atoms": 0.571, "formation_energy_eV_per_atom": -0.236, "structure_is_from": "the Materials Project"}, {"formula": "HfGa2", "space_group": "I4_1/amd", "share_of_atoms": 0.429, "formation_energy_eV_per_atom": -0.501, "structure_is_from": "the Materials Project"}], "energy_above_that_mixture_meV_per_atom": 55}, "notes_on_the_results": {"notes": ["The relaxed crystal is itself among the listed phases, one built by analogy with a form of HfV₂Ga₄.", "In its magnetic order, a distortion strains the crystal by up to 0.5% and shifts atoms by up to 0.01 Å, which is averaged out in the structure that is given."]}, "run_times": {"relaxation_and_ground_state": ["The learned potential PET-OMat, first guess at the structure, which DFT may not use (7 atoms): 7 s on 4 vCPUs (AMD EPYC).", "r²SCAN single point, 6 runs (spin-polarised): from 8 s (7 atoms, 96 k-points) to 19 s (14 atoms, 256 k-points, light settings) on 4 vCPUs (AMD EPYC), summing to 82 s.", "r²SCAN single point, 9 runs (spin-polarised): from 10 s (14 atoms, 256 k-points, light settings) to 78 s (14 atoms, 500 k-points) on 16 vCPUs, summing to 3.8 min.", "r²SCAN relaxation, 4 runs (spin-polarised): from 11 s (7 atoms, 7×7×7 k-mesh, 7 steps) to 37 s (14 atoms, 500 k-points, 4 steps) on 16 vCPUs (AMD EPYC), summing to 85 s.", "r²SCAN single point with band energies (14 atoms, 500 k-points, bands at 208 k-points, spin-polarised): 58 s on 16 vCPUs (AMD EPYC).", "r²SCAN single point with density of states (14 atoms, 108 k-points, 864-point k-mesh for the density of states, spin-polarised): 24 s on 16 vCPUs (AMD EPYC).", "r²SCAN+SOC single point with density of states (14 atoms, 108 k-points, 864-point k-mesh for the density of states): 78 s on 16 vCPUs (AMD EPYC).", "Together these used 2.2 vCPU-hours."]}}